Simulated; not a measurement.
{"formula": "ScTaMn4", "space_group": "R3m", "property": "orbital make-up of the electronic states", "method": {"name": "r²SCAN, with Löwdin's projections of the states", "program": "our DFT code", "known_error": "In our tests on 61 crystals, our DFT code and VASP agreed within 0.05 eV on a centre and 1 point on a share nine times in ten, but another choice of orbitals often changes a share by 10 to 60% of itself, and typically moves a centre by 0.1 eV, or by 0.3 for an early metal's d and 0.7 for a metal's p."}, "notes": ["Our DFT code projects the states on free atoms' orbitals, made orthogonal by Löwdin's method, and our own script averages over energy, so counts and shares are approximate.", "A shell's centre is the mean energy of the middle 80% of its filled states, over all its element's atoms, and its marks are the means around their 10% and 90% points. Its count includes its share of the bonds, so a formally empty shell has one too.", "Energies are from the Fermi level, and states are counted down to −12 eV, or −17 for Sc 3d and Ta 5d. A shell may have gaps between its marks, so its centre is a mean and needn't be a level. Weight in a distant band can pull a mark far out, and the centre too.", "Densities of states are of both spins, and are converged to about 5%, except beside narrow peaks and in dips. Those at the Fermi level are averaged over about 0.1 eV, so beside a steep edge they take in its tail.", "The rest of the states lies in shells that aren't named, such as most elements' outer s, or in no orbital, as between the atoms. Most metals' empty p shells aren't projected on, so their neighbours' counts and shares take in part of that weight.", "The d shell of Sc is wide enough to take in part of the neighbours' states, so its weight in the filled states and at the Fermi level can be too high.", "These states are calculated without spin–orbit coupling, which would split Ta 5d.", "The remaining notes are on the crystal's structure and ground state.", "The magnetic orders were compared without spin–orbit coupling, which is strong on Ta, and can change which is lowest.", "r²SCAN can give a metal moments that are too large, or that the real one lacks, and can choose the wrong order."], "structure": {"cell": {"a": 5.105, "c": 11.855}, "sites": [["Sc", "3a", 0, 0, 0], ["Ta", "3a", 0, 0, 0.2503], ["Mn", "3a", 0, 0, 0.6268], ["Mn", "9b", 0.1664, 0.8336, 0.4607]], "relaxed_in": "r²SCAN", "starting_structure": "a calculated one from the Alexandria database"}, "values": {"filled_shells": {"Sc 3d": {"electrons_per_atom": 2.0, "centre_eV": -1.84, "lower_mark_eV": -4.2, "upper_mark_eV": -0.4}, "Ta 5d": {"electrons_per_atom": 4.1, "centre_eV": -2.01, "lower_mark_eV": -4.0, "upper_mark_eV": -0.6}, "Mn 3d": {"electrons_per_atom": 5.8, "centre_eV": -2.56, "lower_mark_eV": -4.0, "upper_mark_eV": -0.8}}, "states_at_the_fermi_level_per_eV_per_atom": 0.55, "mean_states_per_eV_per_atom_in_ranges_from_the_fermi_level": {"−1.5 to 0 eV": 1.04, "−0.3 to 0 eV": 0.78, "0 to 0.3 eV": 0.62, "0 to 1.5 eV": 1.13}, "shares_at_the_fermi_level_percent": {"Mn 3d": 52, "Ta 5d": 18, "Sc 3d": 10, "the rest": 19}, "states_at_the_fermi_level_per_eV_per_atom_of_its_element": {"Sc 3d": 0.34, "Ta 5d": 0.61, "Mn 3d": 0.43}}, "ground_state": {"method": "r²SCAN", "program": "our DFT code", "energy_above_hull_meV_per_atom": 83, "magnetic_order": "ferrimagnetic"}, "notes_on_the_results": {"notes": ["Within 1.5 eV of the Fermi level the density of states, per eV and atom and averaged over about 0.1 eV, is highest (1.79) at +0.95 eV. Within 1.5 eV of the Fermi level it is lowest (0.53) at +0.05 eV.", "The remaining notes are on the crystal's structure and ground state.", "The crystal's relaxation began in space group F-43m with 6 atoms in the primitive cell, and didn't keep that symmetry."]}, "run_times": {"this_property": ["Our DFT code, r²SCAN single point with density of states (6 atoms, 9×9×9 k-mesh, 16×16×16 k-mesh for the density of states, spin-polarised): 50 s on 16 vCPUs (AMD EPYC)."]}}